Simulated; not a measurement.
{"formula": "FePt", "space_group": "P4/mmm", "property": "dilute substitutional solute", "of": {"solute": "La"}, "method": {"name": "r²SCAN supercell, relaxed in a fixed cell and corrected for its strain", "program": "dft", "known_error": "In pure non-magnetic metals, plain r²SCAN missed 22 measured heats of solution by 0.13 eV on average and up to 0.5, 32 changes of volume by 0.6 Å³ and up to 3.8, with transition metals' the worst, and 18 bindings with a vacancy by 0.07 eV and up to 0.2, and all three heats at saturation were 0.3 to 0.7 eV too high; no compound was checked; no magnet was checked in this functional."}, "notes": ["One atom of La took the place of one of Fe or Pt in a ferromagnetic supercell of 64 atoms that repeats every 10.7 Å, and the atoms were relaxed in the fixed cell. Each of two unlike sites was calculated.", "No site between the atoms was calculated. Each relaxation kept its starting symmetry, so a lower form with less would have been missed. Zero-point motion and the entropy of vibrations are left out.", "The values leave out spin–orbit coupling.", "The remaining notes are on the crystal's structure and ground state.", "r²SCAN can give a metal moments that are too large, or that the real one lacks, and can choose the wrong order."], "caution": "Some of these results are doubtful; see the notes after them.", "structure": {"cell": {"a": 2.732, "c": 3.726}, "sites": [["Fe", "1a", 0, 0, 0], ["Pt", "1d", 0.5, 0.5, 0.5]], "relaxed_in": "r²SCAN", "starting_structure": "a measured one from the Crystallography Open Database"}, "values": {"replaces": "Fe", "heat_of_solution_from_its_element_eV": 0.44, "chemical_potential_of_the_replaced_atom_for_that_heat_from_its_element_eV": -0.43, "heat_of_solution_at_saturation_eV": 3.18, "change_of_volume_Å3_per_solute_atom": 18.9}, "ground_state": {"method": "r²SCAN", "program": "dft", "energy_above_hull_meV_per_atom": 0, "magnetic_order": "ferromagnetic"}, "notes_on_the_results": {"notes": ["Its heat of solution on Fe is 0.44 eV, counted from double hcp La (space group P6_3/mmc). That is for the growth of the host that favours the solute most, with a chemical potential, counted from the element at 0 K, of −0.43 eV for Fe, in equilibrium with solid Fe₃Pt₅ from Alexandria. It would be 1.97 eV on Pt, in the growth that favours each. So those differences aren't site preferences. In a growth in which the host is poorest in Fe, the La prefers the site of Fe to that of Pt by 1.89 eV. In a growth in which the host is poorest in Pt, the La prefers the site of Fe to that of Pt by 1.17 eV. At saturation the heat on Fe is 3.18 eV, with chemical potentials, counted from the elements at 0 K, of −2.38 eV for La and −0.07 eV for Fe, in equilibrium with solid Fe₃Pt from Alexandria and solid La₇Pt₁₆ (structure by analogy). That heat depends on how stable solid Fe₃Pt and solid La₇Pt₁₆ really are, for which only a predicted structure was used. The higher that is, the less dissolves.", "Relaxing moves the nearest atoms: 8 Pt by 0.12 Å outwards on average; 4 Fe by 0.19 Å outwards on average. By the cell's stress and the host's bulk modulus, each atom of La would swell the crystal by 18.9 Å³, or 136% of a mean atom's volume. For the fixed cell's strain, 0.18 eV has been taken off its energy there. For so large a misfit, larger cells changed the heats by up to 0.2 eV in our tests. The La has next to no moment. It changes the crystal's net moment by −4.32 μB."]}, "run_times": {"this_property": ["Choice of a supercell: 3 s on 16 vCPUs (Intel Xeon).", "r²SCAN single point, 3 runs (2 atoms, 6,144 k-points, spin-polarised): 12 to 16 s each on 4 vCPUs (AMD EPYC), summing to 43 s.", "r²SCAN single point, 3 runs (64 atoms, 192 k-points, spin-polarised): 3.1 to 3.6 min each on 16 vCPUs (AMD EPYC), summing to 9.8 min.", "r²SCAN relaxation in a fixed cell, 4 runs (64 atoms, 16 k-points, spin-polarised): from 72 s (4 steps) to 96 s (7 steps) on 16 vCPUs (AMD EPYC), summing to 5.4 min.", "Together these used 4.1 vCPU-hours.", "Its runs, timed or not, include those on the perfect crystal, but not any shared ones behind its elements' energies and its competing phases."]}}